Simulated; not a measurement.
{"formula": "SrCa5O6", "space_group": "C2/m", "property": "point defect", "of": {"defect": "interstitial H"}, "method": {"name": "HSE06 supercell at one k-point, with the atoms held where r²SCAN left them after a search in PBEsol, and corrected for its size", "program": "VASP 6.6.1, with our DFT code for the band gap and the permittivities, and pydefect 0.10.1 for the correction", "known_error": "Hydrogen's levels were 0.09 eV from measured ones on average in eight semiconductors, though in wide gaps it came out deep where a shallow state is also seen."}, "notes": ["Charges from +1 to −1 were calculated, in a supercell of 60 atoms whose images lie 9.7 Å apart. There, at one mean-value k-point, away from Γ, VASP relaxed twelve defect structures with PBEsol, and then, with r²SCAN, the best at each charge that the defect held. A relaxation stops, often at its first step in the second functional, once it is predicted to gain under 4 meV more in the first or 8 meV in the second, and that gain is counted. One that runs out of steps may have up to 50 meV left. The size correction (after Kumagai and Oba) uses a static permittivity of 15.3 to 15.6 by axis.", "Only its likeliest places were calculated, so a lower one may have been missed. Only the nearest neighbours are listed, so longer bonds may be left out.", "The remaining notes are on the crystal's structure and ground state.", "The gap in r²SCAN is typically 20 to 30% too narrow, by our tests."], "caution": "Some of these results are doubtful; see the notes after them.", "values": {"host_band_gap_eV": 5.19, "stable_charges": [1, -1], "transition_levels": [{"charges": "+1/-1", "above_valence_band_eV": 3.64, "below_conduction_band_eV": 1.55}]}, "structure": {"cell": {"a": 5.954, "b": 10.314, "c": 5.949, "beta": 109.48}, "sites": [["Sr", "2a", 0, 0, 0], ["Ca", "2d", 0, 0.5, 0.5], ["Ca", "4g", 0, 0.3334, 0], ["Ca", "4h", 0, 0.1683, 0.5], ["O", "4i", 0.2582, 0, 0.7435], ["O", "8j", 0.2433, 0.3281, 0.7462]], "relaxed_in": "r²SCAN", "starting_structure": "a calculated one from the Alexandria database"}, "ground_state": {"method": "r²SCAN", "program": "our DFT code", "energy_above_hull_meV_per_atom": 19, "magnetic_order": "none"}, "notes_on_the_results": {"notes": ["VASP then ran HSE06 on four of the defect's structures and on the perfect cell, with the atoms held. Those are the states that were stable in r²SCAN or might become so, and the hybrid hasn't tested any other charge. The valence-band top is the perfect cell's highest level, moved by r²SCAN's step from its k-point to the true top, and the gap of 5.2 eV is HSE06's by our DFT code.", "As the Fermi level rises through the gap, the defect's charge goes from +1 to −1. (+1/−1) lies 3.64 eV above the valence-band top and 1.55 eV below the conduction-band bottom. It takes more than one electron at once (negative U), and there the charge 0 lies 1.15 eV higher.", "Counting from the valence-band top, the study from r²SCAN's energies, in the same gap, has (+1/−1) at 3.52 eV.", "At a charge of +1, it has 1 O at 0.95 Å. At a charge of −1, it has 3 Ca at 2.03 Å, 1 Sr at 2.11 Å and 4 O at 2.30 to 2.41 Å.", "HSE06 often makes so wide a gap too narrow, by a few tenths of an eV or, in the widest, by over 2 eV, so levels may lie further from one edge or both than is given, and one just inside the true gap may be missed."]}, "run_times": {"this_property": ["Our DFT code, r²SCAN single point (12 atoms, 60 k-points): 9 s on 4 vCPUs (AMD EPYC).", "Our DFT code, HSE06 single point with band energies (12 atoms, 36 k-points, bands at 1 k-point): 34 s on 16 vCPUs (AMD EPYC).", "Our DFT code, r²SCAN single point with band energies (12 atoms, 5×5×5 k-mesh, bands at 4 k-points): 13 s on 4 vCPUs (AMD EPYC).", "Our DFT code, r²SCAN DFPT Γ-point phonons, permittivity and Born charges with their ground state (12 atoms, 60 k-points, further k-points of its own for the field's response): 26 s on 16 vCPUs (AMD EPYC).", "pydefect, finite-size charge corrections, 18 runs: 2 to 4 s each on 4 vCPUs (AMD EPYC), summing to 50 s.", "Its runs, timed or not, include those on the perfect crystal, and the semilocal search for the defect's structures."]}}